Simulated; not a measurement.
{"formula": "Ca6Sn2O", "space_group": "Fm-3m", "property": "elastic stiffness", "method": {"name": "r²SCAN, from the stresses under strains of about 1% with the atoms relaxed, at 0 K", "program": "dft", "known_error": "In our tests of r²SCAN on semiconductors and insulators without moments, the bulk modulus was typically 6% from the measured one (167 crystals), and the shear modulus 4%, mostly too high (57)."}, "notes": ["The constants are the independent ones, in Voigt's notation.", "The first three moduli are a polycrystal's, as Hill's means of Reuss's and Voigt's bounds, and they give the sound speeds and the Debye temperature. The hydrostatic bulk modulus is a single crystal's, in the limit of zero pressure. The minimum conductivity is Cahill's estimate of what vibrations alone would carry in the same solid fully disordered, at high temperature, and isn't the crystal's.", "An elastically stable crystal can still have unstable vibrations.", "The values leave out spin–orbit coupling."], "caution": "The crystal's structure or ground state is in some doubt; see the notes after the results.", "values": {"bulk_modulus_GPa": 43.8, "shear_modulus_GPa": 39.2, "young_modulus_GPa": 90.6, "poisson_ratio": 0.16, "elastically_stable": true, "elastic_constants_GPa": {"C11": 88.1, "C12": 21.7, "C44": 43.8}, "density_g_per_cm3": 3.45, "hydrostatic_bulk_modulus_GPa": 43.8, "bulk_modulus_bounds_GPa": [43.8, 43.8], "shear_modulus_bounds_GPa": [38.9, 39.6], "universal_anisotropy_index": 0.09, "bulk_over_shear_modulus": 1.12, "young_moduli_along_x_y_z_GPa": [79.5, 79.5, 79.5], "linear_compressibilities_along_x_y_z_per_TPa": [7.6, 7.6, 7.6], "longitudinal_sound_speed_km_per_s": 5.28, "transverse_sound_speed_km_per_s": 3.37, "mean_sound_speed_km_per_s": 3.7, "debye_temperature_K": 370, "minimum_lattice_thermal_conductivity_W_per_m_K": 0.75}, "structure": {"cell": {"a": 9.831}, "sites": [["Ca", "24e", 0.2441, 0, 0], ["Sn", "8c", 0.25, 0.25, 0.25], ["O", "4a", 0, 0, 0]], "relaxed_in": "r²SCAN", "starting_structure": "a calculated one from the Alexandria database"}, "ground_state": {"method": "r²SCAN", "program": "dft", "energy_above_hull_meV_per_atom": 30, "magnetic_order": "none"}, "notes_on_the_results": {"notes": ["The remaining notes are on the crystal's structure and ground state.", "In r²SCAN, a gap as narrow as this crystal's is often half the real one, or less."]}, "run_times": {"this_property": ["r²SCAN relaxation in a fixed cell for the elastic constants, 2 runs (9 atoms, 10×10×10 k-mesh, 4 steps): 50 to 63 s each on 16 vCPUs (AMD EPYC)."]}}